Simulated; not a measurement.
{"material": "P-3m1 SiTe₂(10-10) on P2₁/m TaS₃(10-1)", "family": "joints between two conductors", "design": {"substrate": "TaS3", "film": "SiTe2", "fit": 1}, "method": "One abrupt interface between two stoichiometric slabs in vacuum, at 0 K, with the film strained to the substrate. Indices are on the axes of each space group's standard setting. Each crystal was relaxed beforehand in r²SCAN+rVV10 in VASP. The learned potential PET-MAD ranked its faces and endings, and with D3 chose the arrangement, and but for magnetic metals and some other magnets set the film's thinning and inner displacements and each slab's far face, which DFT holds as they are. r²SCAN+rVV10 in our DFT code (PAW, 480 eV, dipole correction) relaxed up to 6 Å on each side of the interface, and the same atoms of each slab alone, for up to three pairs of endings. The values are those of the pair with the highest work of separation less the cost of its two cuts, which is the potential's less what the bare slabs gain in DFT.", "check_against_measurements": {"summary": "The works were compared with published values for 30 pairs. The 6 pairs of solid elements, whose values rest on estimated surface energies, were 0.27 J/m² off (root mean square), but the 24 of a metal on a carbide, nitride or boride, mostly measured as liquid drops and then raised by 28% (the median by which the solid metals' calculated surface energies exceed their liquids' measured surface tensions), were 1.3 J/m² too high on average, and their differences hardly beat predicting none (1.15 against 1.26 J/m²). The work functions of 41 faces, nearly all of elements, were 0.31 eV off, and 0.11 eV too low on average. Works between other compounds, and the distance, are unchecked. About a fifth of the library was added after this comparison: most of its magnets, ordered alloys and semimetals, every crystal of over 24 atoms, and those with Pr, Nd or a noble gas.", "properties": {"work of separation": {"bar": "missed, with an error in a change of 1.18 J/m², against a bar of 0.45 and 1.44 for predicting no change", "least_change_taken_as_resolved": "1.45 J/m²"}, "contact potential": {"bar": "missed, with an error in a change of 0.41 eV, against a bar of 0.30 and 0.82 for predicting no change", "least_change_taken_as_resolved": "0.45 eV"}}}, "warnings": ["Nothing tests how far the two crystals would react in time, or whether this interface could be grown. Other faces, endings or oxygen contents can give very different values."], "caution": "Some of these results are doubtful; see the notes after them.", "substrate": {"formula": "TaS3", "space_group": "P2_1/m", "lattice_lengths_A": [9.538, 3.348, 14.719], "face": "(10-1)", "cells_in_the_ending": 1, "outer_planes_before_relaxing": "S, S₃ at 0.7 Å, S at 1.0 Å, S at 1.4 Å", "on_the_relaxed_bare_face": "each element's outermost atom lies at a depth of 0.0 Å for S and 1.9 Å for Ta", "bare_work_function_eV": 4.91}, "film": {"formula": "SiTe2", "space_group": "P-3m1", "lattice_lengths_A": [3.786, 3.786, 6.783], "face": "(10-10)", "cells_in_the_ending": 1, "outer_planes_before_relaxing": "Te, Si at 1.1 Å, Te at 2.2 Å", "on_the_relaxed_bare_face": "each element's outermost atom lies at a depth of 0.0 Å for Te and 1.4 Å for Si", "note": "The lattice lengths are the unstrained crystal's, and the bare levels the strained film's.", "bare_work_function_eV": 4.74}, "fit": "4 cells of SiTe₂(10-10) on 2 of TaS₃(10-1), with [0001] along [010], in 100.1 Å² and 144 atoms; the film is strained by −1.3% and −1.3% in the plane and +0.8% along its normal", "values": {"work_of_separation_J_per_m2": 0.12, "shortest_distance_across_A": 3.5, "contact_potential_eV": -0.17}, "standard_errors": {}, "definitions": {"work_of_separation_J_per_m2": "The energy to part the interface into two relaxed slabs, with the film still strained.", "shortest_distance_across_A": "The shortest distance between an atom of the substrate and one of the film.", "contact_potential_eV": "The film's work function less the substrate's, on the bare faces that join."}, "search": ["the learned potential PET-MAD, with D3's dispersion, relaxed 32 placings, and has a work of separation of 0.13 J/m² for this one", "TaS₃ ends, before relaxing and in one cell of its face, in S, S₃ at 0.7 Å, S at 1.0 Å, S at 1.4 Å", "SiTe₂ ends, before relaxing and in one cell of its face, in Te, Si at 1.1 Å, Te at 2.2 Å"], "other_endings": [], "bonding": "shortest distance across 3.50 Å (Te–S, the film's atom first); contacts within 1.17 times their covalent radii and 0.7 Å of both atoms' shortest: none", "structure": {"cell_A": [[6.695, 0.0, 0.0], [0.0, 14.946, 0.0], [0.0, 0.0, 44.8]], "symbols": "S S S S S S Ta Ta Ta S S S S S S Ta Ta Ta S S S S S S S S S S S S Ta Ta Ta S S S S S S Ta Ta Ta S S S S S S S S S S S S Ta Ta Ta S S S S S S Ta Ta Ta S S S S S S S S S S S S Ta Ta Ta S S S S S S Ta Ta Ta S S S S S S Te Si Te Te Si Te Te Si Te Te Si Te Te Si Te Te Si Te Te Si Te Te Si Te Te Si Te Te Si Te Te Si Te Te Si Te Te Si Te Te Si Te Te Si Te Te Si Te", "substrate_atoms": 96, "positions_from_the_learned_potential_A": [[0.84, 9.72, 6.63], [2.51, 0.21, 7.34], [2.51, 3.02, 7.37], [2.51, 12.33, 7.45], [2.51, 5.11, 7.64], [0.84, 8.16, 7.99], [2.51, 9.97, 8.49], [0.84, 13.84, 8.57], [0.84, 3.89, 9.06], [0.84, 1.41, 9.75], [0.84, 11.24, 9.81], [0.84, 6.19, 10.18], [2.51, 13.89, 10.45], [2.51, 8.82, 10.81], [2.51, 3.73, 10.89], [2.51, 1.25, 11.58], [2.51, 6.22, 12.06], [0.84, 10.09, 12.13], [2.51, 11.91, 12.61], [0.84, 0.04, 13.0], [0.84, 7.74, 13.19], [0.84, 2.12, 13.26], [0.84, 4.91, 13.3], [2.51, 10.36, 13.98], [0.84, 12.99, 15.61], [2.51, 3.5, 16.29], [2.51, 6.28, 16.33], [2.51, 0.66, 16.4], [2.51, 8.37, 16.59], [0.84, 11.44, 16.98], [2.51, 13.26, 17.46], [0.84, 2.19, 17.53], [0.84, 7.15, 18.0], [0.84, 4.68, 18.7], [0.84, 14.53, 18.77], [0.83, 9.47, 19.14], [2.51, 2.21, 19.41], [2.51, 12.11, 19.78], [2.51, 7.0, 19.84], [2.51, 4.52, 20.53], [2.51, 9.51, 21.02], [0.83, 13.37, 21.1], [2.51, 0.24, 21.61], [0.84, 3.3, 21.96], [0.83, 11.02, 22.14], [0.83, 5.39, 22.2], [0.83, 8.19, 22.24], [2.51, 13.59, 22.95], [4.18, 9.72, 6.63], [5.86, 0.21, 7.34], [5.86, 3.02, 7.37], [5.86, 12.33, 7.45], [5.86, 5.11, 7.64], [4.18, 8.16, 7.99], [5.86, 9.97, 8.49], [4.18, 13.84, 8.57], [4.18, 3.89, 9.06], [4.19, 1.41, 9.75], [4.18, 11.24, 9.81], [4.18, 6.19, 10.18], [5.86, 13.89, 10.45], [5.86, 8.82, 10.81], [5.86, 3.73, 10.89], [5.86, 1.25, 11.58], [5.86, 6.22, 12.06], [4.18, 10.09, 12.13], [5.86, 11.91, 12.61], [4.18, 0.04, 13.0], [4.18, 7.74, 13.19], [4.18, 2.12, 13.26], [4.18, 4.91, 13.3], [5.86, 10.36, 13.98], [4.18, 12.99, 15.61], [5.86, 3.5, 16.29], [5.86, 6.28, 16.33], [5.86, 0.66, 16.4], [5.86, 8.37, 16.59], [4.18, 11.44, 16.98], [5.86, 13.26, 17.46], [4.18, 2.19, 17.53], [4.18, 7.15, 18.0], [4.19, 4.68, 18.7], [4.18, 14.53, 18.77], [4.18, 9.47, 19.14], [5.86, 2.22, 19.41], [5.86, 12.11, 19.78], [5.86, 7.0, 19.83], [5.86, 4.52, 20.52], [5.85, 9.5, 21.02], [4.19, 13.38, 21.1], [5.86, 0.26, 21.57], [4.19, 3.31, 21.96], [4.19, 11.03, 22.14], [4.2, 5.4, 22.2], [4.18, 8.21, 22.27], [5.87, 13.68, 22.96], [5.7, 12.99, 38.17], [5.0, 14.86, 36.64], [2.74, 3.0, 35.73], [6.08, 0.57, 34.43], [4.26, 13.8, 33.41], [2.7, 0.68, 32.33], [5.95, 13.69, 31.24], [4.39, 0.64, 30.16], [2.58, 2.49, 29.12], [6.16, 0.44, 28.07], [4.22, 14.31, 27.01], [3.38, 1.09, 25.35], [5.7, 1.78, 38.17], [5.0, 3.65, 36.64], [2.74, 6.73, 35.73], [6.08, 4.31, 34.43], [4.26, 2.59, 33.41], [2.7, 4.41, 32.33], [5.95, 2.48, 31.24], [4.35, 4.35, 30.12], [2.42, 6.26, 29.17], [5.77, 4.21, 27.8], [3.69, 3.09, 26.92], [2.44, 4.72, 25.45], [5.7, 5.52, 38.17], [5.0, 7.39, 36.64], [2.74, 10.47, 35.73], [6.08, 8.05, 34.43], [4.26, 6.33, 33.41], [2.7, 8.15, 32.33], [5.95, 6.21, 31.24], [4.25, 8.07, 30.26], [2.71, 9.99, 29.1], [5.45, 7.62, 27.08], [3.09, 6.74, 26.76], [2.02, 8.69, 25.56], [5.7, 9.25, 38.17], [5.0, 11.12, 36.64], [2.74, 14.2, 35.73], [6.08, 11.78, 34.43], [4.26, 10.06, 33.41], [2.7, 11.89, 32.33], [5.95, 9.95, 31.24], [4.38, 11.85, 30.14], [2.72, 13.69, 28.95], [6.23, 11.33, 28.18], [3.94, 9.71, 26.9], [4.74, 11.98, 25.83]], "relaxed_positions_A": [[0.84, 9.72, 6.63], [2.51, 0.21, 7.34], [2.51, 3.02, 7.37], [2.51, 12.33, 7.45], [2.51, 5.11, 7.64], [0.84, 8.16, 7.99], [2.51, 9.97, 8.49], [0.84, 13.84, 8.57], [0.84, 3.89, 9.06], [0.84, 1.41, 9.75], [0.84, 11.24, 9.81], [0.84, 6.19, 10.18], [2.51, 13.89, 10.45], [2.51, 8.82, 10.81], [2.51, 3.73, 10.89], [2.51, 1.25, 11.58], [2.51, 6.22, 12.06], [0.84, 10.09, 12.13], [2.51, 11.91, 12.61], [0.84, 0.04, 13.0], [0.84, 7.74, 13.19], [0.84, 2.12, 13.26], [0.84, 4.91, 13.3], [2.51, 10.36, 13.98], [0.84, 12.99, 15.61], [2.51, 3.5, 16.29], [2.51, 6.28, 16.33], [2.51, 0.66, 16.4], [2.51, 8.37, 16.59], [0.84, 11.44, 16.98], [2.51, 13.26, 17.46], [0.84, 2.19, 17.53], [0.84, 7.15, 18.0], [0.84, 4.67, 18.71], [0.84, 14.53, 18.78], [0.83, 9.48, 19.12], [2.51, 2.2, 19.42], [2.51, 12.1, 19.78], [2.51, 7.0, 19.84], [2.51, 4.52, 20.55], [2.51, 9.5, 21.0], [0.83, 13.36, 21.1], [2.51, 0.24, 21.63], [0.84, 3.31, 21.98], [0.83, 11.01, 22.15], [0.83, 5.41, 22.21], [0.83, 8.18, 22.22], [2.51, 13.59, 22.96], [4.18, 9.72, 6.63], [5.86, 0.21, 7.34], [5.86, 3.02, 7.37], [5.86, 12.33, 7.45], [5.86, 5.11, 7.64], [4.18, 8.16, 7.99], [5.86, 9.97, 8.49], [4.18, 13.84, 8.57], [4.18, 3.89, 9.06], [4.19, 1.41, 9.75], [4.18, 11.24, 9.81], [4.18, 6.19, 10.18], [5.86, 13.89, 10.45], [5.86, 8.82, 10.81], [5.86, 3.73, 10.89], [5.86, 1.25, 11.58], [5.86, 6.22, 12.06], [4.18, 10.09, 12.13], [5.86, 11.91, 12.61], [4.18, 0.04, 13.0], [4.18, 7.74, 13.19], [4.18, 2.12, 13.26], [4.18, 4.91, 13.3], [5.86, 10.36, 13.98], [4.18, 12.99, 15.61], [5.86, 3.5, 16.29], [5.86, 6.28, 16.33], [5.86, 0.66, 16.4], [5.86, 8.37, 16.59], [4.18, 11.44, 16.98], [5.86, 13.26, 17.46], [4.18, 2.19, 17.53], [4.18, 7.15, 18.0], [4.18, 4.67, 18.7], [4.18, 14.54, 18.78], [4.18, 9.48, 19.12], [5.86, 2.21, 19.41], [5.86, 12.1, 19.78], [5.86, 7.0, 19.84], [5.86, 4.52, 20.54], [5.85, 9.5, 21.0], [4.19, 13.37, 21.1], [5.86, 0.25, 21.58], [4.19, 3.31, 21.98], [4.18, 11.02, 22.15], [4.19, 5.4, 22.21], [4.18, 8.2, 22.25], [5.86, 13.66, 22.97], [5.7, 13.04, 38.2], [5.0, 14.91, 36.67], [2.75, 3.05, 35.76], [6.09, 0.62, 34.46], [4.27, 13.85, 33.44], [2.7, 0.73, 32.36], [5.95, 13.74, 31.26], [4.41, 0.69, 30.16], [2.6, 2.51, 29.12], [6.19, 0.39, 28.02], [4.23, 14.29, 27.0], [3.41, 1.06, 25.34], [5.7, 1.83, 38.2], [5.0, 3.7, 36.67], [2.75, 6.78, 35.76], [6.09, 4.36, 34.46], [4.27, 2.64, 33.44], [2.7, 4.46, 32.36], [5.95, 2.53, 31.26], [4.35, 4.42, 30.12], [2.45, 6.26, 29.15], [5.78, 4.21, 27.74], [3.69, 3.08, 26.89], [2.4, 4.66, 25.4], [5.7, 5.57, 38.2], [5.0, 7.44, 36.67], [2.75, 10.52, 35.76], [6.09, 8.1, 34.46], [4.27, 6.38, 33.44], [2.7, 8.2, 32.36], [5.95, 6.26, 31.26], [4.26, 8.12, 30.27], [2.73, 10.0, 29.05], [5.43, 7.56, 26.87], [3.04, 6.71, 26.71], [1.96, 8.66, 25.51], [5.7, 9.3, 38.2], [5.0, 11.17, 36.67], [2.75, 14.25, 35.76], [6.09, 11.83, 34.46], [4.27, 10.11, 33.44], [2.7, 11.94, 32.36], [5.95, 10.0, 31.26], [4.39, 11.89, 30.16], [2.75, 13.72, 28.98], [6.23, 11.27, 28.24], [3.92, 9.65, 26.83], [4.81, 11.96, 25.85]], "largest_force_eV_per_A": 0.016}, "notes_on_the_results": {"warnings": ["The joined cell has rearranged, moving an atom of Te in SiTe₂ by 2.1 Å, and another search could end elsewhere.", "Alone, the slab of SiTe₂ has rearranged, moving an atom of Te by 2.2 Å. Its bare levels are that slab's, and the work is measured against it.", "In the joined cell, through much of the slab of SiTe₂, some distances between neighbours have changed by about 0.3 Å beyond any strain, so it may no longer have the structure that is named."]}, "run_times": ["structure search with the learned potential PET-MAD and D3 (144 atoms): 311 s on 16 vCPUs (AMD EPYC).", "r²SCAN+rVV10 relaxation of a slab in our DFT code, 3 runs (48 to 144 atoms): 94 to 666 s each on 16 vCPUs (Intel Xeon).", "r²SCAN+rVV10 single point of a slab in our DFT code, 3 runs (48 to 144 atoms): 73 to 291 s each on 16 vCPUs (Intel Xeon)."]}